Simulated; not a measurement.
{"formula": "Ag2B2Se3S", "space_group": "C2", "property": "electronic permittivity and Born charges", "method": {"name": "HSE06 perturbation theory, with the ions held, on the structure from r²SCAN", "program": "dft", "known_error": "In our tests of HSE06 on 19 crystals without moments, the electronic permittivity was typically 2% from the measured one, and at worst 35% too low."}, "notes": ["Those differ slightly, which adds to the error of any difference between the runs, and can by itself fail a check.", "The indices and the reflectance, at normal incidence, hold well below the gap and above the vibrations, and the polarisability is by Clausius and Mossotti's relation. A single permittivity is a mean over directions, and the single index and the reflectance follow from the mean electronic permittivity. The principal indices are listed lowest first, and the birefringence is their spread.", "Tensors have x along a and y in the plane of a and b, and a Born tensor is that of the atom at its site's listed position, with a row for each direction of the field. An element's sites are numbered in the structure's order.", "The structure's stability wasn't tested in HSE06.", "The remaining notes are on the crystal's structure and ground state.", "r²SCAN puts Cu's and Ag's filled d levels too high, so such a compound's gap is typically 0.6 to 1.1 eV too narrow, and can close."], "caution": "The crystal's structure or ground state is in some doubt; see the notes after the results.", "structure": {"cell": {"a": 10.327, "b": 5.816, "c": 5.63, "beta": 120.14}, "sites": [["Ag", "4c", 0.1112, 0, 0.8799], ["B", "4c", 0.1215, 0.4686, 0.3835], ["Se", "2a", 0, 0.6316, 0], ["Se", "4c", 0.2601, 0.2323, 0.3364], ["S", "2b", 0, 0.3084, 0.5]], "relaxed_in": "r²SCAN", "starting_structure": "a guess, made by putting other elements into a known structure and scaling its cell"}, "values": {"electronic_permittivity": 7.34, "refractive_index": 2.71, "principal_refractive_indices": [2.601, 2.761, 2.762], "birefringence": 0.16, "reflectance_below_the_gap": 0.212, "electronic_polarisability_Å3_per_formula_unit": 23.7, "electronic_permittivity_tensor": [[6.77, 0, -0.06], [0, 7.62, 0], [-0.06, 0, 7.62]], "born_charges_e": [{"site": "Ag", "mean": 1.2, "tensor": [[1.05, 0.02, -0.18], [0.03, 1.34, 0.05], [-0.17, 0.01, 1.21]]}, {"site": "B", "mean": 1.8, "tensor": [[1.59, 0.17, 0.06], [-0.13, 1.85, 0.12], [-0.06, -0.21, 1.95]]}, {"site": "Se1", "mean": -1.49, "tensor": [[-1.01, 0, 0.07], [0, -1.32, 0], [-0.07, 0, -2.14]]}, {"site": "Se2", "mean": -1.4, "tensor": [[-1.15, 0.24, -0.07], [0.3, -1.69, 0.26], [-0.05, 0.17, -1.36]]}, {"site": "S", "mean": -1.71, "tensor": [[-1.98, 0, 0.31], [0, -1.7, 0], [0.62, 0, -1.46]]}]}, "ground_state": {"method": "r²SCAN", "program": "dft", "energy_above_hull_meV_per_atom": 64, "magnetic_order": "none"}, "notes_on_the_results": {"notes": ["The field's first k-mesh was too coarse, so HSE06's response is from a finer one.", "The remaining notes are on the crystal's structure and ground state.", "The crystal's relaxation moved far from the starting structure."]}, "run_times": {"this_property": ["HSE06 single point (8 atoms, 30 k-points): 12 s on 16 vCPUs (AMD EPYC).", "HSE06 DFPT permittivity and Born charges with their ground state (8 atoms, 30 k-points): 6.5 min on 16 vCPUs (AMD EPYC).", "r²SCAN DFPT permittivity and Born charges with their ground state (8 atoms, 30 k-points): 1.7 min on 4 vCPUs (AMD EPYC).", "r²SCAN DFPT permittivity and Born charges with their ground state (8 atoms, 120 k-points, 6×6×6 k-mesh for the density and further k-points of its own for the field's response): 50 s on 16 vCPUs (AMD EPYC).", "HSE06 DFPT permittivity and Born charges with their ground state (8 atoms, 5×5×5 k-mesh, further k-points of its own for the field's response): 85 s on 32 vCPUs (AMD EPYC).", "Together these used 2.9 vCPU-hours."]}}